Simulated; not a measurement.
{"material": "amorphous Ge₂₉As₁₂Te₅₉", "family": "infrared chalcogenide glasses", "design": {"base": "Te", "second": "Ge", "second_percent": 29, "third": "As", "third_percent": 12, "fourth": null, "fourth_percent": 0}, "nominal_atomic_percent": {"As": 12.0, "Ge": 29.0, "Te": 59.0}, "method": "One cell of this glass, which learned potentials quenched from the melt and DFT then relaxed. One cell's values scatter about the glass's. The melts were cooled under a load, which was chosen to bring six trial glasses near their measured densities. So fast a quench leaves more disorder than a real glass has, and the composition may really crystallise or unmix. VASP then calculated the cells in r²SCAN+rVV10 at one k-point, without spin. A cell counts as relaxed if no force is over 0.15 eV/Å. A learned potential proposes how the ions follow a strain or a field, and directions in which it slides are pinned. That can leave one cell's modulus a fifth too high. The moduli are Voigt's averages, an upper bound. Neighbours are counted within 0.4 Å of the sum of their covalent radii but not across four-membered rings, and their means are over the atoms. The mean bond length averages each kind of bond's median. The formation energy is from the elements' crystals and molecules, whose runs had their own cutoff and k-meshes, with no correction. The electrons' responses are plain r²SCAN's. The spectrum is of independent electrons on a finer mesh, with the empty bands raised by HSE06's shift. Tauc's line is fitted where α is 100,000 to 400,000 per cm. The index is at 1550 nm, from that spectrum alone. The index leaves out the defects' absorption, below the Tauc gap or under 0.25 eV in r²SCAN. A nearly gapless cell's index can be a fifth from the others'.", "check_against_measurements": {"summary": "Against measurements on chalcogenide films and glasses, this method's mean error, and its root-mean-square error in a change, were: density 3% low and 4% (32 cases, and 1 with no value); Young's modulus 14% low and 20% (32 cases); index 7% high and 11% (18 cases); dielectric constant κ 4% high and 24% (8 cases, and 2 with no value); Tauc gap 22% low and 29% (27 cases). Over amorphous materials of all sorts, they were 1% high and 2% for 50 bond lengths, and 1% high and 13% for 53 coordination numbers. Between like materials the Tauc gap did no better than predicting no change. There were too few cases to judge dielectric constant κ. No formation energy or thermal conductivity was compared.", "properties": {"density": {"bar": "met", "least_change_taken_as_resolved": "10%"}, "Young's modulus": {"bar": "missed, with an error in a change of 20%, against a bar of 13% and 44% for predicting no change", "least_change_taken_as_resolved": "22%"}, "refractive index": {"bar": "missed, with an error in a change of 11%, against a bar of 3.5% and 22% for predicting no change", "least_change_taken_as_resolved": "13%"}, "mean bond length": {"bar": "missed, with an error in a change of 2.7% among films, against a bar of 2% and 22% for predicting no change", "least_change_taken_as_resolved": "4%"}, "mean coordination number": {"bar": "missed, with an error in a change of 13% (15% among films), against a bar of 10% and 69% for predicting no change", "least_change_taken_as_resolved": "17%"}}, "failed": {"Tauc gap, between like materials": "an error in a change of 29%, against a bar of 9% and 24% for predicting no change"}}, "atoms_in_the_cell": {"As": 12, "Ge": 29, "Te": 59}, "density_g_per_cm3": 5.357, "youngs_modulus_gpa": 24.487, "mean_coordination": 2.68, "mean_bond_length_angstrom": 2.634, "formation_energy_ev_per_atom": 0.06, "bulk_modulus_gpa": 19.832, "shear_modulus_gpa": 9.46, "failures": [], "structure_from_the_learned_potential": {"cubic_cell_side_angstrom": 14.763, "positions_angstrom": {"As": [[5.951, 3.166, 3.652], [9.955, 4.493, 4.149], [13.945, 14.426, 9.324], [6.438, 4.555, 8.073], [12.444, 5.841, 10.927], [0.194, 9.644, 9.177], [12.033, 14.533, 10.931], [14.531, 1.953, 8.464], [5.243, 0.771, 3.01], [9.567, 13.774, 8.894], [5.713, 9.637, 14.289], [7.852, 6.754, 1.568]], "Ge": [[10.023, 11.993, 12.824], [10.08, 6.435, 2.589], [4.813, 1.289, 7.091], [4.843, 2.339, 10.9], [13.586, 7.879, 1.949], [13.681, 0.768, 2.217], [8.463, 7.863, 8.16], [10.943, 10.25, 2.259], [8.325, 3.095, 2.859], [11.005, 7.767, 13.449], [0.575, 2.898, 10.621], [1.326, 4.864, 3.28], [8.183, 14.482, 5.256], [1.924, 8.744, 5.275], [2.81, 1.064, 3.462], [9.434, 9.686, 13.659], [2.654, 8.594, 1.606], [9.626, 10.764, 6.243], [3.805, 10.065, 12.809], [11.593, 7.168, 9.03], [2.065, 12.089, 2.477], [0.201, 5.286, 7.623], [7.484, 4.978, 10.408], [2.569, 8.846, 9.127], [6.224, 3.267, 14.3], [7.947, 0.813, 9.165], [12.153, 3.489, 3.481], [2.416, 12.442, 8.345], [8.159, 0.095, 12.83]], "Te": [[1.8, 13.059, 0.045], [10.656, 0.169, 6.8], [10.048, 14.05, 14.456], [0.81, 5.459, 10.26], [13.703, 0.336, 12.881], [5.865, 0.72, 13.899], [0.463, 10.15, 3.195], [8.852, 2.108, 11.253], [7.007, 6.346, 3.88], [1.692, 13.683, 4.495], [4.157, 10.317, 5.14], [10.187, 9.354, 9.457], [4.193, 12.344, 11.677], [5.473, 14.04, 5.139], [2.295, 0.165, 7.587], [4.592, 3.837, 1.512], [1.384, 1.314, 1.274], [4.438, 11.023, 2.392], [0.589, 11.101, 7.03], [0.781, 7.14, 0.139], [12.566, 3.623, 8.135], [2.308, 3.114, 4.988], [8.516, 10.039, 1.3], [9.894, 5.881, 11.934], [8.366, 12.017, 4.162], [4.333, 10.635, 8.292], [12.896, 13.317, 7.201], [7.352, 8.869, 12.341], [3.108, 6.755, 3.697], [2.479, 1.668, 11.904], [11.254, 12.571, 3.393], [12.218, 11.952, 11.366], [13.324, 13.086, 1.429], [4.736, 7.354, 0.21], [12.199, 2.565, 1.043], [11.102, 8.371, 4.071], [7.822, 2.382, 7.084], [1.511, 10.376, 14.036], [13.725, 7.767, 7.53], [7.738, 12.602, 11.597], [9.935, 5.793, 7.542], [1.56, 12.306, 10.811], [7.935, 11.924, 7.978], [3.192, 7.906, 11.484], [7.513, 9.097, 6.128], [11.888, 6.095, 0.59], [2.896, 7.029, 7.353], [13.243, 1.45, 4.698], [6.294, 7.276, 9.456], [8.592, 3.986, 0.365], [5.513, 14.652, 9.28], [12.651, 10.029, 0.338], [1.052, 4.426, 0.712], [4.038, 3.742, 8.717], [5.464, 4.819, 12.331], [13.497, 3.033, 12.442], [13.148, 8.169, 12.052], [9.04, 0.638, 2.868], [13.723, 5.572, 4.119]]}}, "structure_relaxed_by_dft": {"cubic_cell_side_angstrom": 14.835, "positions_angstrom": {"As": [[6.09, 3.05, 3.602], [9.993, 4.385, 4.188], [14.13, 14.585, 9.46], [6.42, 4.646, 8.125], [12.633, 5.916, 10.924], [0.251, 9.602, 9.094], [12.173, 14.689, 11.044], [14.703, 2.007, 8.516], [5.392, 0.68, 2.993], [9.63, 13.934, 9.064], [5.69, 9.661, 14.365], [7.583, 6.747, 2.302]], "Ge": [[10.051, 12.034, 12.846], [9.965, 6.469, 2.811], [4.871, 1.284, 7.083], [4.662, 2.51, 10.856], [13.572, 7.89, 2.006], [13.83, 0.779, 2.373], [8.582, 7.94, 8.228], [11.05, 10.216, 2.306], [8.447, 3.035, 2.724], [10.954, 7.7, 13.484], [0.416, 3.039, 10.701], [1.325, 4.793, 3.263], [8.319, 14.605, 5.498], [2.079, 8.739, 5.208], [2.917, 0.993, 3.44], [9.552, 9.739, 13.804], [2.609, 8.546, 1.532], [9.79, 10.86, 6.379], [3.857, 10.105, 12.784], [11.779, 7.17, 8.953], [1.985, 12.142, 2.362], [0.294, 5.277, 7.506], [7.431, 4.969, 10.484], [2.657, 8.843, 9.085], [6.235, 3.194, 14.324], [7.956, 0.89, 9.22], [12.226, 3.526, 3.498], [2.417, 12.464, 8.268], [8.036, 0.035, 12.877]], "Te": [[1.407, 12.974, 14.724], [10.84, 0.352, 7.08], [9.967, 14.09, 14.477], [0.754, 5.587, 10.2], [13.675, 0.562, 13.096], [5.672, 0.675, 13.842], [0.519, 10.114, 3.211], [8.693, 2.16, 11.395], [7.105, 6.492, 4.709], [1.646, 13.727, 4.425], [4.194, 10.439, 5.035], [10.387, 9.361, 9.515], [4.199, 12.398, 11.655], [5.57, 14.089, 5.19], [2.332, 0.094, 7.498], [4.715, 3.838, 1.544], [1.424, 1.237, 1.304], [4.408, 11.221, 2.278], [0.571, 11.091, 6.959], [0.681, 7.068, 0.219], [12.733, 3.643, 7.912], [2.368, 3.063, 4.972], [8.627, 10.134, 1.348], [10.016, 5.873, 11.882], [8.66, 12.184, 4.235], [4.388, 10.678, 8.231], [13.0, 13.47, 7.363], [7.435, 8.813, 12.566], [3.104, 6.725, 3.544], [2.328, 1.81, 11.972], [11.485, 12.501, 3.66], [12.305, 12.088, 11.465], [13.225, 13.184, 1.453], [4.735, 7.344, 0.163], [12.375, 2.541, 1.102], [11.126, 8.431, 4.221], [7.845, 2.483, 7.153], [1.454, 10.335, 13.823], [13.871, 7.782, 7.384], [7.742, 12.582, 11.609], [10.04, 5.894, 7.465], [1.552, 12.311, 10.753], [7.987, 12.22, 7.902], [3.284, 7.909, 11.457], [7.585, 9.239, 6.221], [11.648, 6.158, 0.72], [2.978, 6.979, 7.329], [13.375, 1.592, 4.834], [6.424, 7.357, 9.531], [8.705, 3.616, 0.149], [5.53, 14.769, 9.315], [12.752, 10.126, 0.34], [1.09, 4.364, 0.668], [3.948, 3.942, 8.699], [5.368, 4.821, 12.386], [13.186, 3.165, 12.304], [13.187, 8.164, 12.241], [9.142, 0.59, 3.008], [13.821, 5.639, 4.097]]}}, "run_times": ["melt and quench on a learned NEP in LAMMPS, and an anneal on PET-MAD-S 1.6, 6 runs (100 atoms): 785 to 824 s each on 4 vCPUs (AMD EPYC).", "r²SCAN+rVV10 relaxation in VASP, 6 runs (100 atoms): 827 to 2,370 s each on 16 vCPUs (AMD EPYC, Intel Xeon).", "r²SCAN response to a field in VASP, 3 runs (100 atoms): 1,444 to 4,197 s each on 16 vCPUs (Intel Xeon).", "r²SCAN+rVV10 force constants in VASP, 3 runs (100 atoms): 592 to 845 s each on 16 vCPUs (AMD EPYC, Intel Xeon).", "r²SCAN+rVV10 elastic constants in VASP, 6 runs (100 atoms): 971 to 2,530 s each on 16 vCPUs (AMD EPYC, Intel Xeon).", "HSE06 levels in VASP, 4 runs (100 atoms): 169 to 253 s each on 16 vCPUs (AMD EPYC, Intel Xeon).", "r²SCAN optical spectrum in VASP, 4 runs (100 atoms): 366 to 1,021 s each on 16 vCPUs (AMD EPYC, Intel Xeon).", "r²SCAN response to a field in VASP, with no result: 94 s on 16 vCPUs (AMD EPYC)."]}